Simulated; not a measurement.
{"formula": "Ag2FeTeO6", "space_group": "P2_1/c", "property": "relaxed structure and formation energy", "method": {"name": "r²SCAN+U (U = 2.5 eV on Fe)", "program": "dft", "known_error": "On oxides and halides with a U in our tests, it missed measured formation enthalpies by 0.03 eV per atom and volumes by 1% on average. Its competing phases and elements may have used one too. Put on one zero, their energies agreed within 0.13 meV per atom in nine of ten, but about one magnetic run in fifty ended in another state."}, "notes": ["A learned potential took the relaxation's first steps, and DFT finished it. No distortion of lower symmetry was looked for, except any that an order of spins or orbitals brings, so the crystal may be unstable against one.", "The values with spin–orbit coupling rest on a further run, with no atom moved and the spins started along c. All the others leave it out.", "The hull is built from a list of measured and predicted phases of these elements, in the same method. Most of those were relaxed by a learned potential and then loosely by DFT, which in a few left the potential's cell as it was.", "The energies of the metals with a U, and of O₂, F₂ and Cl₂, each have a shift that is fitted to measured formation enthalpies.", "The states at the Fermi level are averaged over about 0.1 eV.", "A label such as O1 counts that element's sites, in the structure's order.", "The formation energy is relative to fcc Ag, Fe's fitted energy, trigonal Te and O₂'s fitted energy.", "Our list of phases has no other structure of this formula, so none was compared.", "r²SCAN+U can choose the wrong magnetic order, or give one to a crystal that really has none."], "caution": "Some of these results are doubtful; see the notes after them.", "structure": {"cell": {"a": 5.475, "b": 5.462, "c": 9.401, "beta": 125.55}, "sites": [["Ag", "4e", 0.2514, 0.0075, 0.7496], ["Fe", "2a", 0, 0, 0], ["Te", "2d", 0.5, 0, 0.5], ["O", "4e", 0.1696, 0.1728, 0.4801], ["O", "4e", 0.2972, 0.0148, 0.253], ["O", "4e", 0.3086, 0.6889, 0.4801]], "relaxed_in": "r²SCAN+U (U = 2.5 eV on Fe)", "before_relaxation": {"source": "a calculated one from the Alexandria database", "space_group": "P2_1/c", "cell": {"a": 5.559, "b": 5.54, "c": 9.525, "beta": 125.66}, "sites": [["Ag", "4e", 0.2519, 0.0084, 0.7495], ["Fe", "2a", 0, 0, 0], ["Te", "2d", 0.5, 0, 0.5], ["O", "4e", 0.1668, 0.1728, 0.4777], ["O", "4e", 0.303, 0.018, 0.2526], ["O", "4e", 0.3065, 0.6885, 0.4776]]}}, "values": {"formation_energy_eV_per_atom": -0.915, "energy_above_hull_meV_per_atom": 77, "band_gap_eV": 0.0, "states_at_fermi_level_per_eV_per_atom": 0.15, "unenhanced_sommerfeld_coefficient_mJ_per_K2_per_mol_of_atoms": 0.35, "density_g_per_cm3": 7.19, "volume_Å3_per_atom": 11.44, "magnetic_order": "ferrimagnetic", "kind_of_order_is_decided_in_this_method": true, "net_moment_μB_per_formula_unit": 1.0, "formation_energy_with_spin_orbit_eV_per_atom": -0.908, "band_gap_with_spin_orbit_eV": 0.0, "states_at_fermi_level_with_spin_orbit_per_eV_per_atom": 0.15, "dimensions_of_bonding": 3, "is_polar": false, "nearest_neighbours_Å": {"Te–O": 1.91, "Fe–O": 1.95, "Ag–O": 2.27}, "neighbours": {"Ag": "10 O at 2.27 to 3.02 Å [2 more O at 3.24 Å]", "Fe": "6 O (2 at 1.95, 2 at 2.07 and 2 at 2.08 Å) [FeO₆ octahedron]", "Te": "6 O (2 at 1.91 and 4 at 1.95 Å) [TeO₆ octahedron]", "O1": "1 Te at 1.95 Å, 1 Fe at 2.07 Å and 2 Ag at 2.27 and 2.47 Å", "O2": "1 Te at 1.91 Å, 1 Fe at 1.95 Å (Te–O–Fe 165°) and 4 Ag at 2.49 to 2.99 Å", "O3": "1 Te at 1.95 Å, 1 Fe at 2.08 Å and 2 Ag at 2.27 and 2.47 Å"}, "shortest_distances_of_other_pairs_Å": {"Ag–Fe": 3.3, "Ag–Te": 3.3, "Ag–Ag": 3.82}, "lowest_mixture_of_other_formulas": [{"formula": "Fe2TeO6", "space_group": "P4_2/mnm", "share_of_atoms": 0.45, "formation_energy_eV_per_atom": -1.507, "structure_is_from": "the Materials Project"}, {"formula": "Ag6TeO6", "space_group": "R-3", "share_of_atoms": 0.217, "formation_energy_eV_per_atom": -0.549, "structure_is_by_analogy": true}, {"formula": "AgTeO4", "space_group": "P2_1/c", "share_of_atoms": 0.2, "formation_energy_eV_per_atom": -0.823, "structure_is_by_analogy": true}, {"formula": "AgO", "space_group": "P2_1/c", "share_of_atoms": 0.133, "formation_energy_eV_per_atom": -0.23, "structure_is_from": "the Materials Project"}], "energy_above_that_mixture_meV_per_atom": 77}, "notes_on_the_results": {"notes": ["Through its 10 O, Ag shares faces with 2 Ag, 2 Fe and 2 Te, edges with 4 Ag, 2 Fe and 2 Te, and corners with 8 Ag. Through its 6 O, Fe shares faces with 4 Ag, edges with 4 Ag, and corners with 6 Te. Through its 6 O, Te shares faces with 4 Ag, edges with 4 Ag, and corners with 6 Fe.", "The relaxed crystal is itself among the listed phases, one from Alexandria.", "In its magnetic order, a distortion strains the crystal by up to 0.2% and shifts atoms by up to 0.03 Å, which is averaged out in the structure that is given.", "Occupations of the d shells' natural orbitals, out of 1 for each spin, with U = 2.5 eV on Fe: Fe, majority 1.00 × 3, 0.99, 0.98 and minority 0.23, 0.22, 0.12, 0.11, 0.09.", "The electrons with a U may settle in several states, and this is the lowest that a search found in this cell.", "It has no gap, as the valence and conduction bands overlap, by at least 0.29 eV.", "With spin–orbit coupling it has no gap, as the valence and conduction bands, of both spins together, overlap by at least 0.27 eV. Without it there is none, as they overlap by at least 0.29 eV. The two overlaps come from different k-points, so a change in them needn't all be the coupling's.", "The crystal comes out as a metal with its U, which suits insulators: a U favours moments, and an order of charges or orbitals that would open a gap can be missed."]}, "run_times": {"relaxation_and_ground_state": ["The learned potential PET-OMat, first guess at the structure, which DFT may not use (20 atoms): 7 s on 4 vCPUs (Intel Xeon).", "r²SCAN+U single point, 6 runs (20 atoms): from 19 s (24 k-points, spin-polarised, light settings) to 31 s (108 k-points, light settings) on 4 vCPUs (AMD EPYC), summing to 2.5 min.", "r²SCAN+U single point, 23 runs (spin-polarised): from 13 s (20 atoms, 108 k-points, light settings) to 71 s (20 atoms, 392 k-points) on 16 vCPUs (AMD EPYC), summing to 11 min.", "r²SCAN+U search for the lowest filling of the orbitals, 2 runs (20 atoms, 12 k-points, spin-polarised, light settings): 20 to 42 s each on 4 vCPUs (AMD EPYC).", "r²SCAN+U relaxation, 3 runs (20 atoms, 200 k-points, spin-polarised): from 49 s (6 steps) to 94 s (7 steps) on 16 vCPUs (AMD EPYC), summing to 3.5 min.", "r²SCAN+U single point with band energies, 4 runs (20 atoms, 392 k-points, spin-polarised): from 48 s (bands at 44 k-points) to 91 s (bands at 436 k-points) on 16 vCPUs (AMD EPYC), summing to 4.1 min.", "r²SCAN+U single point with density of states (20 atoms, 96 k-points, 768-point k-mesh for the density of states, spin-polarised): 51 s on 16 vCPUs (AMD EPYC).", "r²SCAN+U+SOC single point with density of states (20 atoms, 96 k-points, 768-point k-mesh for the density of states): 13 min on 16 vCPUs (AMD EPYC).", "r²SCAN+U+SOC single point with band energies (20 atoms, 96 k-points, bands at 19 k-points): 3.6 min on 16 vCPUs (AMD EPYC).", "Together these used 9.8 vCPU-hours."]}}